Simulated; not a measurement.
{"formula": "CaSiO3", "space_group": "C2/c", "property": "band gap under pressure", "method": {"name": "r²SCAN, from cells of slightly less and more volume with the shape and atoms relaxed, at 0 K", "program": "dft", "known_error": "In our tests of r²SCAN on nine mostly stiff crystals without moments, the gap's dE/d ln V was on average 1.0 eV from the measured one and its dE/dP 7 meV per GPa, though a soft crystal's error per GPa can be many times that."}, "notes": ["The remaining notes are on the crystal's structure and ground state.", "A real form can lie above another if it is made at high pressure or temperature. DFT can also misrank two forms, as r²SCAN puts rutile above anatase, and hcp Co above bcc.", "The gap in r²SCAN is typically 20 to 30% too narrow, by our tests."], "caution": "The crystal's structure or ground state is in some doubt; see the notes after the results.", "values": {"gap_slope_with_pressure_meV_per_GPa": 34.5, "gap_slope_with_log_volume_eV": -3.01, "least_direct_gap_slope_with_log_volume_eV": -3.01, "hydrostatic_bulk_modulus_GPa": 87.4}, "measured": ["Measured on CaSiO3 (perovskite, Pm-3m): bulk modulus 232 GPa (298 K, isothermal).", "Measured on CaSiO3 (perovskite, Pm-3m): bulk modulus 246 GPa (from high-pressure compression data, K0' = 4, not quenchable).", "Measured on CaSiO3 (cubic perovskite, Pm-3m): bulk modulus 232 GPa (extrapolated to zero pressure, with K' = 4.8, multiple-anvil P-V-T)."], "structure": {"cell": {"a": 6.826, "b": 11.846, "c": 19.59, "beta": 90.65}, "sites": [["Ca", "4a", 0, 0, 0], ["Ca", "4e", 0, 0.0045, 0.25], ["Ca", "4e", 0, 0.3288, 0.25], ["Ca", "4e", 0, 0.6578, 0.25], ["Ca", "8f", 0.0111, 0.3355, 0.5004], ["Si", "8f", 0.0933, 0.1703, 0.6279], ["Si", "8f", 0.2016, 0.2027, 0.1222], ["Si", "8f", 0.2066, 0.4615, 0.1249], ["O", "8f", 0.0517, 0.0574, 0.8739], ["O", "8f", 0.0561, 0.2815, 0.8748], ["O", "8f", 0.1096, 0.3327, 0.1237], ["O", "8f", 0.1452, 0.1491, 0.1936], ["O", "8f", 0.1523, 0.1546, 0.0479], ["O", "8f", 0.1547, 0.4876, 0.6974], ["O", "8f", 0.1581, 0.4849, 0.5524], ["O", "8f", 0.1911, 0.1721, 0.7022], ["O", "8f", 0.2009, 0.1703, 0.5565]], "relaxed_in": "r²SCAN", "starting_structure": "a measured one from the Crystallography Open Database"}, "ground_state": {"method": "r²SCAN", "program": "dft", "energy_above_hull_meV_per_atom": 17, "band_gap_eV": 5.45, "magnetic_order": "none"}, "notes_on_the_results": {"notes": ["With 2% less and more volume (steps of 0.02 in ln V), and the shape and atoms relaxed, the pressure changes by +1.83 and −1.67 GPa, which is a bulk modulus of 87.4 GPa. Each 1% of volume changes a by 0.42%, b by 0.42% and c by 0.16%, and the angles too.", "The r²SCAN gap changes by +58 meV when squeezed and by −62 meV when stretched, so dE/d ln V is −3.01 eV and dE/dP is 34.5 meV per GPa.", "The gap stays direct, so the least direct gap has nearly the same slope.", "The remaining notes are on the crystal's structure and ground state.", "The crystal lies 17 meV per atom above another structure of this formula, a measured one (COD 9005777) in space group P-1."]}, "run_times": {"this_property": ["r²SCAN relaxation in a fixed cell, 7 runs (60 atoms, 48 k-points): from 30 s (2 steps) to 61 s (5 steps) on 16 vCPUs (AMD EPYC), summing to 5.3 min.", "r²SCAN single point with band energies, 3 runs (60 atoms, 12 k-points, bands at 26 k-points): 19 to 25 s each on 16 vCPUs (AMD EPYC), summing to 65 s.", "Together these used 1.7 vCPU-hours."]}}